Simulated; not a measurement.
{"formula": "DyNbO4", "space_group": "I4_1/a", "property": "point defect", "of": {"defect": "O vacancy"}, "method": {"name": "HSE06 supercell at one k-point, with the atoms held where r²SCAN left them after a search in PBEsol, and corrected for its size", "program": "VASP 6.6.1, with our DFT code for the band gap and the permittivities, and pydefect 0.10.1 for the correction", "known_error": "Seven anion vacancies' levels were 0.5 eV from measured ones on average."}, "notes": ["Charges from +2 to 0 were calculated, in a supercell of 60 atoms whose images lie 9.9 Å apart. There, at one mean-value k-point, away from Γ, VASP relaxed five defect structures with PBEsol, and then, with r²SCAN, the best at each charge that the defect held. A relaxation stops, often at its first step in the second functional, once it is predicted to gain under 4 meV more in the first or 8 meV in the second, and that gain is counted. One that runs out of steps may have up to 50 meV left. The size correction (after Kumagai and Oba) uses a static permittivity of 14 to 21 by axis.", "In such a compound of Nb, HSE06's gap may be too wide as well as too narrow, and the levels' depths err with it.", "The remaining notes are on the crystal's structure and ground state.", "Dy is calculated as trivalent, with its 4f electrons held in the core, so their moment and levels are left out. Its PAW file is pslibrary's, regenerated with an added f projector that was set by agreement with VASP.", "The gap in r²SCAN is usually too narrow, but the 4f levels that are left out, above all Pr's and Tb's, can really lie inside a wide gap, and make the real one narrower still."], "caution": "Some of these results are doubtful; see the notes after them.", "values": {"host_band_gap_eV": 5.46, "stable_charges": [2, 1, 0], "further_charges_may_be_stable": true, "transition_levels": [{"charges": "+2/+1", "above_valence_band_eV": 3.27, "below_conduction_band_eV": 2.19}, {"charges": "+1/0", "above_valence_band_eV": 4.07, "below_conduction_band_eV": 1.39}]}, "structure": {"origin_choice": 2, "cell": {"a": 5.191, "c": 10.965}, "sites": [["Dy", "4a", 0, 0.25, 0.125], ["Nb", "4b", 0, 0.25, 0.625], ["O", "16f", 0.1778, 0.0003, 0.2852]], "relaxed_in": "r²SCAN", "starting_structure": "a calculated one from the Materials Project"}, "ground_state": {"method": "r²SCAN", "program": "our DFT code", "energy_above_hull_meV_per_atom": 0, "magnetic_order_without_4f_moments": "none"}, "notes_on_the_results": {"notes": ["VASP then ran HSE06 on three of the defect's structures and on the perfect cell, with the atoms held. Those are the states that were stable in r²SCAN or might become so, and the hybrid hasn't tested any other charge. The valence-band top is the perfect cell's highest level, moved by r²SCAN's step from its k-point to the true top, and the gap of 5.5 eV is HSE06's by our DFT code. The 4f electrons of Dy are held in the core, so any band edge, level or trapping that they would bring is left out.", "As the Fermi level rises through the gap, the defect's charge goes from +2 to +1, then 0. (+2/+1) lies 3.27 eV above the valence-band top and 2.19 eV below the conduction-band bottom. (+1/0) lies 4.07 eV above the valence-band top and 1.39 eV below the conduction-band bottom. No negative state was found to be stable in the gap.", "Counting from the valence-band top, the study from r²SCAN's energies, in the same gap, has (+2/+1) at 3.23 eV; (+1/0) at 4.02 eV.", "At a charge of +2, its nearest Nb (at first 1.87 Å away) moves about 0.35 Å outwards. At a charge of +1, with one unpaired electron and 79% of the atoms' spin on one Nb, its nearest Nb (at first 1.87 Å away) moves by under 0.05 Å on average. At a charge of 0, its nearest Nb (at first 1.87 Å away) moves about 0.1 Å inwards.", "No run was made at a negative charge, since the search stops where PBEsol shows no level of the defect's own for more electrons, so such a state isn't ruled out.", "Another form of this crystal is 3 meV per atom lower, so this one may be unstable to a distortion that this supercell can't hold."]}, "run_times": {"this_property": ["Our DFT code, r²SCAN single point (12 atoms, 75 k-points): 5 s on 4 vCPUs (Intel Xeon).", "Our DFT code, HSE06 single point with band energies (12 atoms, 32 k-points, bands at 3 k-points): 28 s on 16 vCPUs (AMD EPYC).", "Our DFT code, r²SCAN single point with band energies (12 atoms, 128 k-points, bands at 4 k-points): 5 s on 4 vCPUs (Intel Xeon).", "Our DFT code, r²SCAN DFPT Γ-point phonons, permittivity and Born charges with their ground state (12 atoms, 75 k-points): 5.8 min on 4 vCPUs (Intel Xeon 6975P-C).", "pydefect, finite-size charge corrections, 8 runs: 2 to 3 s each on 4 vCPUs (AMD EPYC), summing to 19 s.", "Its runs, timed or not, include those on the perfect crystal, and the semilocal search for the defect's structures."]}}